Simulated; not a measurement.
{"formula": "PbO", "space_group": "Aem2", "property": "orbital make-up of the electronic states", "method": {"name": "r²SCAN+rVV10, with Löwdin's projections of the states", "program": "our DFT code", "known_error": "In our tests on 61 crystals, our DFT code and VASP agreed within 0.05 eV on a centre and 1 point on a share nine times in ten, but another choice of orbitals often changes a share by 10 to 60% of itself, and typically moves a centre by 0.1 eV, or by 0.3 for an early metal's d and 0.7 for a metal's p."}, "notes": ["Our DFT code projects the states on free atoms' orbitals, made orthogonal by Löwdin's method, and our own script averages over energy, so counts and shares are approximate.", "A shell's centre is the mean energy of the middle 80% of its filled states, over all its element's atoms, and its marks are the means around their 10% and 90% points. Its count includes its share of the bonds, so a formally empty shell has one too.", "What a shell has below the lowest energy that is counted, as in the 2s bands of N, O and F, is left out, so its count can be short.", "Energies are from the valence-band top, and states are counted down to −12 eV, or −17 for Pb 6s. A shell may have gaps between its marks, so its centre is a mean and needn't be a level. Weight in a distant band can pull a mark far out, and the centre too.", "The shares of the highest filled and the lowest empty state are means over any states that are degenerate with them. Those within 0.3 eV can differ, since a flatter band nearby can outweigh that state.", "The rest of the states lies in shells that aren't named, such as most elements' outer s, or in no orbital, as between the atoms.", "These states are calculated without spin–orbit coupling, which would split Pb 6p.", "The remaining notes are on the crystal's structure and ground state.", "The gap in r²SCAN+rVV10 is typically 20 to 30% too narrow, by our tests.", "With spin–orbit coupling a gap in r²SCAN+rVV10 is usually too narrow, so it needn't be nearer the real one than the gap without."], "caution": "The crystal's structure or ground state is in some doubt; see the notes after the results.", "structure": {"cell": {"a": 6.057, "b": 4.871, "c": 5.07}, "sites": [["Pb", "4c", 0.229, 0.25, 0], ["O", "4c", 0.1344, 0.25, 0.4441]], "relaxed_in": "r²SCAN+rVV10", "starting_structure": "a calculated one from the Open Quantum Materials Database"}, "values": {"filled_shells": {"Pb 6s": {"electrons_per_atom": 1.7, "centre_eV": -6.01, "lower_mark_eV": -7.9, "upper_mark_eV": -0.8}, "Pb 6p": {"electrons_per_atom": 1.2, "centre_eV": -2.66, "lower_mark_eV": -5.6, "upper_mark_eV": -0.7}, "O 2p": {"electrons_per_atom": 4.9, "centre_eV": -2.29, "lower_mark_eV": -5.6, "upper_mark_eV": -0.7}}, "shares_within_0.3_eV_of_the_valence_band_top_percent": {"O 2p": 66, "Pb 6s": 20, "Pb 6p": 13, "the rest": 2}, "shares_within_0.3_eV_of_the_conduction_band_bottom_percent": {"Pb 6p": 68, "O 2p": 13, "Pb 6s": 1, "the rest": 18}, "shares_of_the_highest_filled_state_percent": {"O 2p": 70, "Pb 6s": 19, "Pb 6p": 9, "the rest": 2}, "shares_of_the_lowest_empty_state_percent": {"Pb 6p": 71, "O 2p": 10, "the rest": 19}}, "ground_state": {"method": "r²SCAN+rVV10", "program": "our DFT code", "energy_above_hull_meV_per_atom": 36, "magnetic_order": "none"}, "notes_on_the_results": {"notes": ["The remaining notes are on the crystal's structure and ground state.", "The crystal's relaxation began in space group C2 with 4 atoms in the primitive cell, and ended within 0.03 Å of the higher symmetry of space group Aem2.", "The crystal lies 36 meV per atom above another structure of this formula, a measured one (COD 9012701) in space group P4/nmm."]}, "run_times": {"this_property": ["Our DFT code, r²SCAN+rVV10 single point with density of states (4 atoms, 196 k-points, 2,304-point k-mesh for the density of states): 12 s on 16 vCPUs (AMD EPYC)."]}}